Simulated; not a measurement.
{"formula": "La2Sc4Ge3O2", "space_group": "I4/mmm", "property": "magnetic ground state among collinear orders", "method": {"name": "r²SCAN", "program": "our DFT code", "known_error": "On metals with no moment on V to Ni or in an f shell in our tests, it told rightly whether a magnet has a net moment or is an antiferromagnet in 4 of 7, gave moments to 7 of 18 that have no magnetic order, and made weak magnets' moments several times too large. Its competing phases and elements may have used any of our builds. Put on one zero, their energies agreed within 0.13 meV per atom in nine of ten, but about one magnetic run in fifty ended in another state."}, "notes": ["The moments are spins alone, and a site's is that within a sphere whose radius is about 0.4 of its atom's shortest bond.", "The polarisation is averaged over about 0.1 eV.", "r²SCAN can give a metal moments that are too large, or that the real one lacks, and can choose the wrong order."], "caution": "Some of these results are doubtful; see the notes after them.", "structure": {"cell": {"a": 4.318, "c": 23.801}, "sites": [["La", "4e", 0, 0, 0.3046], ["Sc", "8g", 0, 0.5, 0.0763], ["Ge", "2a", 0, 0, 0], ["Ge", "4e", 0, 0, 0.1613], ["O", "4e", 0, 0, 0.4161]], "relaxed_in": "r²SCAN", "starting_structure": "a calculated one from the Alexandria database"}, "values": {"magnetic_order": "ferromagnetic", "kind_of_order_is_decided_in_this_method": false, "net_moment_μB_per_formula_unit": 1.58, "magnetisation_T": 0.083, "site_moments_μB": {"La": 0.13, "Sc": 0.06}, "spin_polarisation_at_fermi_level_percent": 20, "list_of_orders": [{"order": "parallel spins", "energy_meV_per_magnetic_atom": 0}, {"order": "no moments", "energy_meV_per_magnetic_atom": 93}]}, "ground_state": {"method": "r²SCAN", "program": "our DFT code", "energy_above_hull_meV_per_atom": 27}, "repeats": [{"of": "relaxation and ground state", "report": ["VASP relaxed La₂Sc₄Ge₃O₂ again in r²SCAN, from our DFT code's structure but with its own starting spins, with VASP's own PAW files and energies of the elements. Our DFT code's values are in brackets.", "It has space group I4/mmm, with a = 4.318 Å (4.318 Å), c = 23.795 Å (23.801 Å), and no atom shifted by more than 0.008 Å within the cell.", "Formation energy: −1.832 eV per atom (−1.826).", "Volume: 20.17 Å³ per atom (20.17).", "Gap: 0.00 eV (0.00).", "Net moment: 1.56 μB per formula unit (1.58).", "Largest site moment: 0.12 μB (0.13).", "Magnetism: undecided, since no order with opposed spins was tried. The results here are for parallel spins, which make it ferromagnetic, with a net moment of 1.56 μB per formula unit (μ₀M = 0.082 T). The moments within atomic spheres, whose radii are about 0.4 of each atom's shortest bond and so grow with it, are La 0.12, Sc 0.06 μB.", "This is the lowest state found from two collinear starts. On the structure relaxed from parallel spins, rougher runs with fewer k-points give the states these energies in meV per La: parallel, 0; no moments, +87. With each relaxed and with the full k-points, the best other state lies 78 meV per La higher. Most of the moment lies outside the spheres of the atoms that count as magnetic, so these energies aren't couplings between those atoms' spins, and aren't counted as such."], "run_times": {"this_calculation": ["VASP, r²SCAN single point, 4 runs (11 atoms): from 6.0 min (25 k-points, spin-polarised, light settings) to 14 min (243 k-points) on 4 vCPUs (AMD EPYC), summing to 38 min.", "VASP, r²SCAN single point (11 atoms, 243 k-points, spin-polarised): 9.4 min on 16 vCPUs (AMD EPYC).", "The learned potential PET-OMat, finite-difference Hessian to precondition DFT's relaxation, 2 runs (11 atoms): 16 to 17 s each on 4 vCPUs (Intel Xeon).", "VASP, r²SCAN relaxation, 2 runs (11 atoms, 100 k-points): 8.5 min (3 steps) and 8.6 min (spin-polarised, 2 steps) on 16 vCPUs (AMD EPYC).", "VASP, r²SCAN single point with band energies (11 atoms, 243 k-points, bands at 65 k-points, spin-polarised): 17 min on 16 vCPUs (AMD EPYC).", "Together these used 14 vCPU-hours."]}}], "notes_on_the_results": {"notes": ["A rougher run with slight opposed spins ended close enough in energy to parallel spins that those may not be the lowest, so the kind of order isn't decided.", "By their coarse meshes of k-points, the list's energies can be several meV off.", "This is the lowest state found from six collinear starts. The list's distances and energies, per La, are from rougher runs with fewer k-points, on the structure relaxed from parallel spins. With the two compared states relaxed and with the full k-points, the best other state lies 79 meV per La higher. Most of the moment lies outside the spheres of the atoms that count as magnetic, so these energies aren't couplings between those atoms' spins. One rougher run, whose opposed spins are slight within the atomic spheres, ended 14.0 meV per La above parallel spins, and isn't counted among the other states. So parallel spins may lead by less or not at all."]}}